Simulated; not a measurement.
{"formula": "ZrPd4Zn2Ga", "space_group": "P4/mmm", "property": "electric field gradients and quadrupole couplings", "method": {"name": "r²SCAN", "program": "our DFT code", "known_error": "In our tests on 74 crystals, 83 quadrupole couplings of various elements lay typically 10% from the measured ones, and within 25% four times in five, though small ones can be far off."}, "notes": ["The gradients are for atoms at rest. Vzz is the tensor's principal value of largest size. A coupling is the size of eQVzz/h, for the isotope's tabulated quadrupole moment Q (Stone, IAEA, INDC(NDS)-0833, 2021). A site's number counts its element's sites in the structure's order.", "The gradient at Pd is what is left of large parts that cancel. In our repeats of gradients over 0.3 × 10²¹ V/m² that passed our other checks, our DFT code's and VASP's sizes differed by over a quarter at 3 of 36 sites of Pd and 12 of 55 of Pt."], "caution": "Some of these results are doubtful; see the notes after them.", "structure": {"cell": {"a": 4.487, "c": 6.062}, "sites": [["Zr", "1a", 0, 0, 0], ["Pd", "4i", 0, 0.5, 0.2653], ["Zn", "1b", 0, 0, 0.5], ["Zn", "1c", 0.5, 0.5, 0], ["Ga", "1d", 0.5, 0.5, 0.5]], "relaxed_in": "r²SCAN", "starting_structure": "a calculated one from the Open Quantum Materials Database"}, "values": {"sites": {"Zr": {"Vzz_1e21_V_per_m2": 4.6, "asymmetry": 0.0, "isotope": "91Zr", "quadrupole_coupling_size_MHz": 19.6, "highest_NQR_line_MHz": 5.87}, "Pd": {"Vzz_1e21_V_per_m2": 6.49, "asymmetry": 0.09, "isotope": "105Pd", "quadrupole_coupling_size_MHz": 104, "highest_NQR_line_MHz": 31.0}, "Zn1": {"Vzz_1e21_V_per_m2": 0.74, "asymmetry": 0.0, "isotope": "67Zn", "quadrupole_coupling_size_MHz": 2.18, "highest_NQR_line_MHz": 0.654}, "Zn2": {"Vzz_1e21_V_per_m2": 3.43, "asymmetry": 0.0, "isotope": "67Zn", "quadrupole_coupling_size_MHz": 10.1, "highest_NQR_line_MHz": 3.04}, "Ga": {"Vzz_1e21_V_per_m2": 1.82, "asymmetry": 0.0, "Vzz_axis": "along c", "isotope": "69Ga", "quadrupole_coupling_size_MHz": 7.54, "highest_NQR_line_MHz": 3.77}}}, "ground_state": {"method": "r²SCAN", "program": "our DFT code", "energy_above_hull_meV_per_atom": 86, "magnetic_order": "none"}, "notes_on_the_results": {"notes": ["By Löwdin's projections, Ga's p orbital along the axis of Vzz holds 0.87 electrons, and the two across it 0.92 each on average. These counts move charge from anions to cations, so they compare only between sites with like neighbours, and to about 0.03 electron. In our tests an imbalance of under 0.2 electron followed the gradient poorly.", "At Zr, Pd, Zn1 and Zn2, a coarser mesh of k-points may change the gradient by up to a quarter, or by 0.04 × 10²¹ V/m² where it is small."]}, "run_times": {"this_property": ["Our DFT code, r²SCAN single point with electric field gradients (8 atoms, 3,240 k-points): 21 s on 16 vCPUs (AMD EPYC).", "Our DFT code, r²SCAN single point with electric field gradients (8 atoms, 1,536 k-points): 36 s on 4 vCPUs (AMD EPYC).", "Our DFT code, r²SCAN single point (8 atoms, 720 k-points): 30 s on 4 vCPUs (AMD EPYC).", "Together these used 10 vCPU-minutes."]}}